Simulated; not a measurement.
{"material": "P6₃/mmc Ti₃Al(0001) on I4/mmm In(101)", "family": "joints between two conductors", "design": {"substrate": "In", "film": "Ti3Al", "fit": 1}, "method": "One abrupt interface between two stoichiometric slabs in vacuum, at 0 K, with the film strained to the substrate. Indices are on the axes of each space group's standard setting. Each crystal was relaxed beforehand in r²SCAN+rVV10 in VASP. The learned potential PET-MAD ranked its faces and endings, and with D3 chose the arrangement, and but for magnetic metals and some other magnets set the film's thinning and inner displacements and each slab's far face, which DFT holds as they are. r²SCAN+rVV10 in our DFT code (PAW, 480 eV, dipole correction) relaxed up to 6 Å on each side of the interface, and the same atoms of each slab alone, for up to three pairs of endings. The values are those of the pair with the highest work of separation less the cost of its two cuts, which is the potential's less what the bare slabs gain in DFT.", "check_against_measurements": {"summary": "The works were compared with published values for 30 pairs. The 6 pairs of solid elements, whose values rest on estimated surface energies, were 0.27 J/m² off (root mean square), but the 24 of a metal on a carbide, nitride or boride, mostly measured as liquid drops and then raised by 28% (the median by which the solid metals' calculated surface energies exceed their liquids' measured surface tensions), were 1.3 J/m² too high on average, and their differences hardly beat predicting none (1.15 against 1.26 J/m²). The work functions of 41 faces, nearly all of elements, were 0.31 eV off, and 0.11 eV too low on average. Works between other compounds, and the distance, are unchecked. About a fifth of the library was added after this comparison: most of its magnets, ordered alloys and semimetals, every crystal of over 24 atoms, and those with Pr, Nd or a noble gas.", "properties": {"work of separation": {"bar": "missed, with an error in a change of 1.18 J/m², against a bar of 0.45 and 1.44 for predicting no change", "least_change_taken_as_resolved": "1.45 J/m²"}, "contact potential": {"bar": "missed, with an error in a change of 0.41 eV, against a bar of 0.30 and 0.82 for predicting no change", "least_change_taken_as_resolved": "0.45 eV"}}}, "warnings": ["Nothing tests how far the two crystals would react in time, or whether this interface could be grown. Other faces, endings or oxygen contents can give very different values."], "caution": "Some of these results are doubtful; see the notes after them.", "substrate": {"formula": "In", "space_group": "I4/mmm", "face": "(101)", "cells_in_the_ending": 1, "outer_planes_before_relaxing": "In, In at 2.7 Å", "bare_work_function_eV": 3.96}, "film": {"formula": "Ti3Al", "space_group": "P6_3/mmc", "face": "(0001)", "cells_in_the_ending": 1, "outer_planes_before_relaxing": "Ti₃Al, Ti₃Al at 2.3 Å", "on_the_relaxed_bare_face": "each element's outermost atom lies at a depth of 0.0 Å for Al and 0.1 Å for Ti", "note": "The lattice lengths are the unstrained crystal's, and the bare levels the strained film's.", "bare_work_function_eV": 4.35}, "fit": "1 cell of Ti₃Al(0001) on 3 of In(101), with [2-1-10] along [1-3-1], in 28.6 Å² and 35 atoms; the film is strained by +0.4% and −0.2% in the plane and +0.1% along its normal", "values": {"work_of_separation_J_per_m2": 2.45, "shortest_distance_across_A": 2.64, "contact_potential_eV": 0.4}, "standard_errors": {}, "definitions": {"work_of_separation_J_per_m2": "The energy to part the interface into two relaxed slabs, with the film still strained.", "shortest_distance_across_A": "The shortest distance between an atom of the substrate and one of the film.", "contact_potential_eV": "The film's work function less the substrate's, on the bare faces that join."}, "search": ["the learned potential PET-MAD, with D3's dispersion, relaxed 32 placings, and has a work of separation of 2.52 J/m² for this one", "Ti₃Al ends, before relaxing and in one cell of its face, in Ti₃Al, Ti₃Al at 2.3 Å"], "other_endings": [], "bonding": "shortest distance across 2.64 Å (Al–In, the film's atom first); contacts within 1.17 times their covalent radii and 0.7 Å of both atoms' shortest: Al–In 3.5 per nm² at 2.64 Å, Ti–In 21.0 per nm² at 2.96–3.06 Å", "structure": {"cell_A": [[4.96, 2.882, 0.0], [-4.96, 2.882, 0.0], [0.0, 0.0, 35.84]], "symbols": "In In In In In In In In In In In In In In In Ti Ti Ti Al Ti Ti Ti Al Ti Ti Ti Al Ti Ti Ti Al Ti Ti Ti Al", "substrate_atoms": 15, "positions_from_the_learned_potential_A": [[-0.0, 3.93, 6.76], [1.65, 2.95, 9.47], [-3.31, 1.97, 12.1], [0.01, 3.78, 14.71], [-1.71, 2.64, 17.38], [1.65, 1.05, 6.76], [-1.65, 2.95, 9.47], [3.31, 1.97, 12.1], [-3.33, 3.78, 14.72], [-0.09, 5.39, 17.29], [-1.65, 1.05, 6.76], [0.0, 0.06, 9.47], [-0.0, 1.97, 12.1], [3.29, 3.8, 14.8], [1.58, 2.51, 17.3], [0.77, 3.67, 28.97], [3.1, 2.32, 28.98], [0.77, 0.97, 28.97], [-1.76, 2.32, 29.08], [-0.95, 0.91, 26.75], [-3.4, 2.32, 26.75], [-0.95, 3.74, 26.75], [1.54, 2.32, 26.69], [0.75, 3.74, 24.41], [3.17, 2.32, 24.41], [0.73, 0.92, 24.41], [-1.76, 2.33, 24.41], [-0.94, 0.89, 22.11], [-3.41, 2.33, 22.1], [-0.95, 3.74, 22.11], [1.55, 2.33, 22.08], [0.72, 3.75, 19.77], [3.19, 2.3, 19.78], [0.76, 0.93, 19.77], [-1.76, 2.3, 19.99]], "relaxed_positions_A": [[0.0, 3.93, 6.76], [1.65, 2.95, 9.47], [-3.31, 1.97, 12.1], [-0.02, 3.69, 14.81], [-1.71, 2.49, 17.57], [1.65, 1.05, 6.76], [-1.65, 2.95, 9.47], [3.31, 1.97, 12.1], [-3.3, 3.69, 14.83], [-0.07, 5.31, 17.45], [-1.65, 1.05, 6.76], [0.0, 0.06, 9.47], [0.0, 1.97, 12.1], [3.29, 3.7, 14.89], [1.6, 2.42, 17.47], [0.77, 3.68, 29.16], [3.1, 2.33, 29.17], [0.77, 0.98, 29.16], [-1.76, 2.33, 29.27], [-0.95, 0.92, 26.94], [-3.4, 2.34, 26.94], [-0.95, 3.75, 26.94], [1.54, 2.34, 26.88], [0.75, 3.75, 24.6], [3.17, 2.33, 24.6], [0.73, 0.93, 24.6], [-1.76, 2.34, 24.6], [-0.93, 0.9, 22.29], [-3.42, 2.34, 22.28], [-0.94, 3.77, 22.29], [1.55, 2.34, 22.28], [0.73, 3.76, 19.96], [3.2, 2.33, 19.98], [0.75, 0.92, 19.96], [-1.76, 2.32, 20.2]], "largest_force_eV_per_A": 0.028}, "notes_on_the_results": {"warnings": ["The calculated cell of In differs in shape from its measured one by over 5%, so the fit and the strains may not be the real crystal's."]}, "run_times": ["structure search with the learned potential PET-MAD and D3 (35 atoms): 68 s on 16 vCPUs (Intel Xeon).", "r²SCAN+rVV10 relaxation of a slab in our DFT code, 3 runs (15 to 35 atoms): 45 to 175 s each on 16 vCPUs (Intel Xeon).", "r²SCAN+rVV10 single point of a slab in our DFT code, 3 runs (15 to 35 atoms): 27 to 110 s each on 16 vCPUs (Intel Xeon)."]}